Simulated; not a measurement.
{"molecule": "HfCl3(OH)", "what": "The cross section and rate for the ionisation of trichloro(hydroxo)hafnium by electrons, with its polarisability, in the gas", "formula": "HCl3HfO", "ligands": {"OH": "hydroxo"}, "about": "Each species is calculated as one molecule in vacuum, in its lowest form found. Molecules are chosen to fill series, and some have never been made.", "series": ["The ions of MCl3(OH), in the gas", "The ions of Hf(OH)X3, in the gas", "The ions of HfCl3X, in the gas", "The ions of HfClₙ(OH), in the gas", "The ions of HfCl₄₋ₙ(OH)ₙ, in the gas"], "method": {"structure": "The lowest form found of the neutral, a singlet, from starts that the learned potential OrbMol-v2 proposed. It was relaxed in ωB97X-D3(BJ), in PySCF.", "cross_section": "The binary-encounter-Bethe (BEB) model of Kim and Rudd (Phys. Rev. A 50, 3954), a formula with no fitted constant, on the binding and kinetic energies of Hartree–Fock orbitals from PySCF 2.15.1. Those are in def2-TZVP. The level with the largest share (95%) of the orbital that ωB97X-D3(BJ)'s ion lacks is moved to ωB97M-V's vertical ionisation energy, as is any that lies above that, and the others keep Hartree–Fock's energies, which are often too deep. The rates depend strongly on those levels, so they're rougher than the peak. It's the total over all the ions that a collision gives, but leaves out excitation followed by autoionisation. Orbitals of like energies are listed together. Atoms beyond Ne have that basis uncontracted, and SBKJC core potentials, after Huo and Kim (Chem. Phys. Lett. 319, 576). Ionisation from those cores is left out.", "on_G₀W₀'s_levels": "The same sum, on ωB97X-D3(BJ)'s orbitals in that basis, with their binding energies from PySCF's G₀W₀ (density-fitted, by analytic continuation), and with no level moved. Each estimates a band of the photoelectron spectrum, without spin–orbit coupling, though beyond about 20 eV a real band often breaks up into satellites. Levels that DFT puts deeper than 40 eV only keep DFT's energies, and are marked so. A level's make-up is Löwdin's, in the free atoms' orbitals.", "dipole_and_polarisability": "ωB97M-V without its VV10 term, in PySCF, with all electrons in x2c-TZVPPall and diffuse functions. The polarisability is the electronic part alone, from the dipole in small static fields."}, "checks_against_measurements": ["On 1 measured peak cross section of a transition metal's compound, BEB on Hartree–Fock's levels is off by 0.30 Å² (2.0%), but that is too few to judge. BEB on G₀W₀'s levels is off by 9.7%.", "The rates, and the cross sections away from the peak, aren't checked.", "On 23 measured first photoelectron bands of transition metals' compounds (mostly closed shells), G₀W₀ is off by a mean of 0.25 eV (2.6%) and at most 0.7 eV, which passes the limit of 5% that was set beforehand. Their deeper levels aren't checked.", "On 16 measured polarisabilities (of hydrides, halides, three metallocenes and OsO4), ωB97M-V is off by a mean of 0.31 Å³ (3.6%), which passes the limit of 6% that was set beforehand, as do its trends. It had no case like this one, so this counts as unchecked."], "vertical_ionisation_energy_eV": {"ωB97M-V": 11.66, "PBE0-D3(BJ)": 11.18, "r²SCAN-D4": 10.92, "B2GP-PLYP-D3(BJ)": 11.5, "CCSD(T)": 11.74}, "Hartree–Fock_orbitals_[binding_eV,kinetic_eV,electrons]": [[12.6, 23.6, 2, "moved to the ionisation energy"], [12.8, 24.9, 4], [13.4, 22.7, 6], [14.1, 26.9, 4], [14.8, 23.8, 2], [15.3, 52.2, 4], [20.0, 55.1, 2], [29.4, 15.7, 6], [36.2, 74.6, 2], [47.2, 43.1, 6], [83.7, 33.2, 2], [560.3, 794.4, 2]], "BEB_cross_section_Å²": {"12 eV": 0.0359, "15 eV": 1.21, "20 eV": 4.72, "30 eV": 9.33, "50 eV": 13.1, "70 eV": 14.0, "100 eV": 13.7, "200 eV": 10.9, "500 eV": 6.42, "1000 eV": 3.89}, "its_peak": {"eV": 76, "Å²": 14.0}, "BEB_rate_coefficient_for_Maxwellian_electrons_m³_per_s": {"kT = 2 eV": {"value": 1.6e-16, "with_the_methods'_highest_and_lowest_ionisation_energies": [1.6e-16, 1.9e-16]}, "kT = 3 eV": {"value": 1.9e-15, "with_the_methods'_highest_and_lowest_ionisation_energies": [1.9e-15, 2.1e-15]}, "kT = 5 eV": {"value": 1.5e-14, "with_the_methods'_highest_and_lowest_ionisation_energies": [1.5e-14, 1.6e-14]}, "kT = 10 eV": {"value": 9.1e-14, "with_the_methods'_highest_and_lowest_ionisation_energies": [9e-14, 9.3e-14]}}, "on_G₀W₀'s_levels": {"G₀W₀_levels_[binding_eV,kinetic_eV,electrons,make-up]": [[11.8, 23.9, 2, "100% Cl 3p"], [12.0, 27.6, 4, "89% Cl 3p"], [12.5, 22.1, 2, "93% Cl 3p"], [12.6, 26.0, 4, "83% Cl 3p"], [13.1, 27.8, 4, "76% Cl 3p"], [13.7, 46.8, 4, "62% O 2p"], [13.8, 25.1, 2, "81% Cl 3p"], [18.3, 56.5, 2, "70% O 2p"], [24.7, 15.8, 6, "89% Cl 3s"], [31.4, 75.5, 2, "73% O 2s"], [42.8, 43.0, 6, "97% Hf 5p", "DFT's"], [75.0, 33.6, 2, "98% Hf 5s", "DFT's"], [523.9, 793.8, 2, "100% O 1s", "DFT's"]], "BEB_cross_section_Å²": {"12 eV": 0.0169, "15 eV": 2.02, "20 eV": 5.96, "30 eV": 11.1, "50 eV": 15.1, "70 eV": 15.9, "100 eV": 15.4, "200 eV": 12.2, "500 eV": 7.1, "1000 eV": 4.29}, "its_peak": {"eV": 72, "Å²": 15.9}, "BEB_rate_coefficient_for_Maxwellian_electrons_m³_per_s": {"kT = 2 eV": 2.4e-16, "kT = 3 eV": 2.6e-15, "kT = 5 eV": 2e-14, "kT = 10 eV": 1.1e-13}, "agreement": "Its first level, at 11.83 eV, is 1% above ωB97M-V's vertical ionisation energy without its spin–orbit shift. Its peak is 14% above that on Hartree–Fock's levels, and its rate at kT = 3 eV is 38% above theirs."}, "in_ωB97M-V": {"dipole_moment_D": 2.79, "mean_polarisability_Å³": 12.5}, "atoms_in_ωB97X-D3(BJ)_Å": "Hf 0.000 0.000 0.000; Cl 0.335 -1.477 -1.776; Cl 0.075 2.198 -0.783; Cl -2.075 -0.416 0.984; O 1.357 -0.249 1.285; H 2.042 -0.370 1.937", "run_times": ["ωB97X-D3(BJ) relaxations of a neutral species, with its vibrations, and its single points in four functionals and with spin–orbit coupling, and its ions at that structure, its Hartree–Fock orbitals and its dipole in small fields, in PySCF (6 atoms): 404 s on 8 vCPUs (AMD EPYC).", "ωB97X-D3(BJ) single points of a neutral and its cation, with the neutral's Hartree–Fock orbitals and G0W0 levels, in PySCF (6 atoms): 63 s on 4 vCPUs (Intel Xeon)."]}